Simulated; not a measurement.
{"formula": "NaAsS2", "space_group": "P2_1/c", "property": "an insulator's gap by GW with its levels iterated, and r²SCAN's screening held", "method": {"name": "evGW₀, starting from the crystal as relaxed in r²SCAN", "program": "VASP 6.6.1; our DFT code", "as_run": ["evGW₀, by VASP on top of our DFT code's G₀W₀, on the structure that r²SCAN relaxed in our DFT code, without spin–orbit coupling or phonons. The levels in G are iterated, while the orbitals and the screening stay r²SCAN's."], "by_quantity": ["band gap, least direct gap: evGW₀"], "in_general": "The quasiparticle levels are put back into the Green's function until they reproduce themselves, while the orbitals and the screening stay r²SCAN's. That suits s and p semiconductors, and fails where r²SCAN's bands are poor. Spin–orbit coupling and phonons are left out. On nine simple solids it missed measured gaps, with phonons' effect removed, by 0.1 eV on average and 0.4 at worst. Our DFT code calculates the first step and VASP the further cycles. Our own scripts extrapolate the first step in plane waves and k-points, add the cycles' change, and interpolate onto denser bands."}, "notes": ["evGW₀, by VASP on top of our DFT code's G₀W₀, on the structure that r²SCAN relaxed in our DFT code, without spin–orbit coupling or phonons. The levels in G are iterated, while the orbitals and the screening stay r²SCAN's."], "values": {"band_gap_by_evGW₀_in_eV": 2.68, "least_direct_gap_by_evGW₀_in_eV": 2.68}, "structure": {"cell": {"a": 5.855, "b": 11.526, "c": 5.608, "beta": 90.65}, "sites": [["Na", "4e", -0.0013, 0.1248, 0.2631], ["As", "4e", 0.4423, 0.1444, 0.7499], ["S", "4e", 0.0725, 0.1258, 0.7644], ["S", "4e", 0.4942, 0.6606, 0.1605]], "relaxed_in": "r²SCAN", "starting_structure": "a measured one from the Crystallography Open Database"}, "notes_on_the_results": {"notes": ["Band gap by evGW₀: 2.68 eV, direct, at the zone-boundary point k = (0.5, 0, 0). Here k is in the reciprocal axes of the conventional cell.", "Between the two edge states r²SCAN gives a gap of 1.55 eV, one step of GW from it gives 2.52 and evGW₀ gives 2.68.", "One step keeps only the share Z of the correction, 0.75 at the top and 0.78 at the bottom, and iterating the levels restores part of the rest.", "Convergence: the first step is our DFT code's, extrapolated in its k-mesh and basis, with a remainder that is fitted to higher cutoffs in small cells. What the cycles add to it is VASP's, on 6 k-points with the screening cut off at 100 eV. The numerical error is about ±0.09 eV, its largest part from the first step's extrapolations."], "on_the_method": {"caveats": ["The numerical error is about ±0.09 eV, its largest part from the first step's extrapolations."], "uncertainty_of_the_calculation": {"band gap": "0.09 eV"}}}, "run_times": {"this_calculation": ["Our DFT code, G₀W₀@r²SCAN quasiparticle energies with their ground state, 4 runs (16 atoms): from 21 s (2 k-points, 931 bands, 100 eV screening cutoff) to 64 s (2 k-points, 1,893 bands, 165 eV screening cutoff) on 4 vCPUs (Intel Xeon), summing to 2.8 min.", "Our DFT code, G₀W₀@r²SCAN quasiparticle energies with their ground state, 2 runs (16 atoms): 32 s (18 k-points, 931 bands, 100 eV screening cutoff) and 72 s (2 k-points, 3,675 bands, 260 eV screening cutoff) on 16 vCPUs (Intel Xeon).", "Our DFT code, r²SCAN single point with band energies, 2 runs (16 atoms, 24 k-points): 12 s (bands at 10 k-points) and 18 s (bands at 1 k-point) on 4 vCPUs (Intel Xeon)."]}}